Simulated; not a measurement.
{"formula": "VPdAu2", "space_group": "P2_1/m", "property": "magnetic moments under pressure", "method": {"name": "r²SCAN, from cells of slightly less and more volume with the shape and atoms relaxed, at 0 K", "program": "dft", "known_error": "In our tests of r²SCAN on three strongly magnetic metals, the net moment's fall with pressure was within 12% of the measured one in two of them, but three times too small in YFe₂, and in 29 crystals whose d ln m/d ln V was 1 or more, another meta-GGA found no magnetic order in half, and typically differed by a factor of two in the rest."}, "notes": ["The values leave out spin–orbit coupling.", "The remaining notes are on the crystal's structure and ground state.", "r²SCAN can give a metal moments that are too large, or that the real one lacks, and can choose the wrong order."], "caution": "The crystal's structure or ground state is in some doubt; see the notes after the results.", "values": {"log_moment_slope_with_log_volume": 1.05, "hydrostatic_bulk_modulus_GPa": 151}, "structure": {"cell": {"a": 5.733, "b": 3.922, "c": 6.361, "beta": 115.46}, "sites": [["V", "2e", 0.195, 0.25, 0.1183], ["Pd", "2e", 0.69, 0.25, 0.1119], ["Au", "2e", 0.4362, 0.25, 0.6271], ["Au", "2e", 0.9433, 0.25, 0.6444]], "relaxed_in": "r²SCAN", "starting_structure": "a calculated one from the Alexandria database"}, "ground_state": {"method": "r²SCAN", "program": "dft", "energy_above_hull_meV_per_atom": 48, "magnetic_order": "antiferromagnetic"}, "notes_on_the_results": {"notes": ["With 2% less and more volume (steps of 0.02 in ln V), and the shape and atoms relaxed, in the same magnetic order, the pressure changes by +3.20 and −2.85 GPa, which is a bulk modulus of 151 GPa. Each 1% of volume changes a by 0.33%, b by 0.31% and c by 0.34%, and the angles too.", "The integral of the spin density's size, which is 0.66 μB per atom, changes by −2.15% when squeezed and by +2.03% when stretched, so d ln m/d ln V is 1.05.", "The remaining notes are on the crystal's structure and ground state.", "In its magnetic order, a distortion strains the crystal by up to 0.4%, which is averaged out in the structure that is given."]}, "run_times": {"this_property": ["r²SCAN relaxation in a fixed cell, 11 runs (16 atoms, 384 k-points, spin-polarised): from 1.7 min (2 steps) to 4.2 min (4 steps) on 16 vCPUs (Intel Xeon), summing to 28 min."]}}